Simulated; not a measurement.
{"fragment": "CHOH", "formula": "CH2O", "face": "NbSi₂(10-12)", "about": "Part of a network of reactions for the thermal atomic layer deposition of NbSi2 on itself. The slab was cut from the crystal at rev-vdW-DF2's lattice (a = 4.810, c = 6.607 Å), and is 7.6 Å thick, with its lowest 52% of atoms held and Si outermost. In rev-vdW-DF2 it had the lowest surface energy, by only 1 to 3%, of 24 endings of 6 low-index faces that aren't polar, each in its smallest cell, at chemical potentials midway between those of the film's equilibria with its two neighbouring solids. In rev-vdW-DF2's tests of this slab with Cl, CO and an adatom, a finer k-mesh than the energies' moved an energy of adsorption by up to 0.006 eV (0.5%), a wider cell (where the site was the same) by 0.01 eV (1.0%), and more held layers by 0.03 eV (2.5%), where the percentages are of those energies' mean size.", "method": "Plane-wave PAW DFT. rev-vdW-DF2 made the structures and vibrations, from starts that learned potentials proposed, and r²SCAN+rVV10, optB88-vdW and RPBE are single points on those structures. optB88-vdW is close kin to rev-vdW-DF2, so their agreement shows little, and RPBE has no dispersion, so it binds large fragments too weakly. A star marks what is adsorbed. Each fragment is alone in its cell on a clean face, where a film that grows is crowded and rough. Energies are electronic, with no zero-point energy unless they say so. The slab is Nb27Si60, with its lowest 45 atoms held, in a cell of 1.53 nm² by 22.5 Å, with a dipole correction. Its k-mesh is 2×2 shifted for structures and 3×3 shifted for energies, which are extrapolated from a Gaussian smearing of 0.2 eV. Each energy had a search for lower electronic states. rev-vdW-DF2's also tested for a magnet, and the other methods have spin only where it found one. Free molecules and solids were relaxed in rev-vdW-DF2 too, in cells and meshes of their own, and each method has one cutoff for them and the slab. Atoms count as bonded within 1.22 times the sum of their covalent radii plus 0.1 Å, and hollows of different stacking aren't told apart. Wavenumbers are with the slab held still, so by the reduced mass the stretch of a bond to one of its atoms is too low, by up to about half where that atom is much the lighter.", "search": "The learned potential PET-MAD relaxed 40 starts, which were made by docking it at random sites. It then tried 16 changes to the lowest. Another learned potential relaxed 96 more starts. DFT relaxed 5 of the proposed structures.", "known_errors": ["Against 9 binding energies of H, O and small molecules on Ru, Rh and Ir, derived from measurements, the mean absolute error was 0.33 eV (29% of the mean size) in rev-vdW-DF2, 0.49 (43%) in r²SCAN+rVV10, 0.33 (29%) in optB88-vdW and 0.29 (25%) in RPBE. In rev-vdW-DF2, all of them were too strong. RPBE's error is mostly that of NH₃ and two alkanes, which it binds too weakly or not at all. In rev-vdW-DF2, 7 differences between them of over 0.2 eV (0.61 on average) were 25% off, and 100% had the right sign. So rev-vdW-DF2 missed our pass mark (0.2 eV and 25%, with differences under 50% off and 85% right in sign). Trends between faces are barely tested. No measured case had a halogen, a precursor or a large ligand, or was on Mo or a compound.", "A random 75 early fragments were searched again, about three times as hard and from another seed. In rev-vdW-DF2 that found a state over 0.1 eV lower (3% of a mean formation energy) in 6 of them, by at most 0.8 eV. The larger ones among them had had about 50 to 65 starts on PET-MAD, where later ones have 112."], "formation_energy_eV": {"reaction": "CH4(g) + H2O(g) → CHOH* + 2 H2(g)", "rev-vdW-DF2": 1.39, "r²SCAN+rVV10": 1.53, "optB88-vdW": 1.33, "RPBE": 2.23, "range": "0.90 eV, 56% of their mean size (0.20 eV without RPBE)", "signs": "agree"}, "in_rev-vdW-DF2": {"bonded": "C to 2 Nb and 1 Si; O to 1 Nb", "bonds_to_the_slab_Å": {"C1–Si(s)": [1.89], "C1–Nb(s)": [2.49, 2.57], "O3–Nb(s)": [2.19]}, "own_bonds_Å": {"C1–H2": 1.1, "C1–O3": 1.45, "O3–H4": 1.0}, "bader_charge_e": -1.09, "bader_charges_e": {"C1": -0.61, "H2": 0.06, "O3": -1.08, "H4": 0.54}, "work_function_eV": {"clean": 4.98, "with_it": 4.82}, "d_band_centre_of_the_bonded_atoms_when_clean_eV": 0.6, "largest_move_of_a_slab_atom_Å": 1.11, "wavenumbers_cm-1": "165 257 292 375 514 656 744 911 1119 1250 2998 3154", "poses_and_their_eV_above_it_on_the_structures_mesh": [["C to 2 Nb and 1 Si; O to 1 Nb", 0.0], ["C to 2 Si; O to 1 Nb", 0.14], ["C to 2 Nb and 1 Si; H to 1 Nb", 0.18], ["C to 2 Si; O to 1 Nb", 0.27]], "structure_Å": "C1 0.00 0.00 0.44; H2 -0.23 0.78 1.18; O3 1.26 -0.60 0.84; H4 1.19 -1.60 0.89; Nb(s) -0.92 1.18 -1.55; Nb(s) 2.07 0.08 -1.08; Si(s) -1.33 -1.23 -0.09"}, "notes_on_the_results": {"doubts": ["It moves an atom of the slab by 1.11 Å, so it doesn't simply lie on the face as that was cut."]}, "run_times": ["a search for a fragment's poses with the learned potential PET-MAD (91 atoms): 145 s on 16 vCPUs (AMD EPYC).", "relaxations with a learned potential, and not DFT (91 atoms): 17 s on one shared H100.", "rev-vdW-DF2 relaxation of a slab, 6 runs (87 to 91 atoms): 33 to 279 s each on 16 vCPUs (AMD EPYC, Intel Xeon).", "rev-vdW-DF2 single point on a slab, with a search for lower electronic states, 3 runs (87 to 91 atoms): 16 to 177 s each on 16 vCPUs (AMD EPYC).", "r²SCAN+rVV10 single point on a slab, with a search for lower electronic states, 2 runs (87 to 91 atoms): 126 to 476 s each on 16 vCPUs (AMD EPYC, Intel Xeon).", "optB88-vdW single point on a slab, with a search for lower electronic states, 2 runs (87 to 91 atoms): 36 to 52 s each on 16 vCPUs (AMD EPYC).", "RPBE single point on a slab, with a search for lower electronic states, 2 runs (87 to 91 atoms): 31 to 36 s each on 16 vCPUs (AMD EPYC).", "rev-vdW-DF2 force constants of an adsorbate by finite differences in the DFT code (91 atoms): 798 s on 16 vCPUs (Intel Xeon)."]}